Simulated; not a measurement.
{"property": "charge levels of a point defect", "host": "zinc-blende CdTe", "formula": "CdTe", "space_group": "F-43m", "defect": "a vacancy of Te", "symbol": "v_Te", "method": "The defects' values and the gaps are calculated by DFT, and not measured. The main ones are the hybrid HSE06's, with r²SCAN's beside them where those were obtained. The program is the DFT code, a plane-wave PAW code, at 420 eV, with one mean-value k-point in each supercell. In every functional the cell is held at r²SCAN's lattice, and the host's sites and the distances between them are r²SCAN's. At each charge r²SCAN relaxed many starts in the small cell (sites, bonds made or broken, spins and random moves), and the best of those in the main cell. HSE06 then relaxed the best few at the charges that might be stable, with further starts where a carrier might settle on one atom. Charged cells have Kumagai and Oba's correction (Phys. Rev. B 89, 195205), by our own code, with the static permittivity. Band edges are the perfect crystal's in the same functional, a hybrid's from a coarse mesh plus r²SCAN's change to a fine one, and they aren't shifted to the measured gap. As a check of the size, r²SCAN's lowest structures were relaxed again in the large cell. There is no spin–orbit coupling, dispersion term or vibrational energy. Each run's spin is collinear and fixed. Open shells with no net spin were tried only on dangling bonds in a covalent crystal, or where some moments had turned over by themselves. Holes on separate anions were mostly tried only with parallel spins, so their net spin is undecided.", "known_error": "Against 60 measured levels of pairs, most of them in Si and none a deep one in an oxide, this method's HSE06 missed by 0.09 eV on average and by at most 0.42, so close levels or spins may be in the wrong order, and 14 of the 60 came out metastable or at or beyond a band's edge. Against 18 measured binding energies HSE06 missed by 0.21 eV on average and by at most 0.74, nearly always binding too strongly. Other functionals' values weren't checked against measurements. Levels in wide-gap oxides and nitrides are probably less sure, since they move with the share of exact exchange. The large cell moved about 95% of r²SCAN's levels and bindings by 0.09 eV or less, though it tends to move a layered host's further. Searching 61 defects again, with three times the random moves, found a lower state in HSE06 for 5 of them, by 0.2 to 0.5 eV, and at 7 of 183 stable charges.", "definitions": "Each charge has the lowest sites, shape and spin that were found for it, so a level may join states on unlike sites. Levels are thermodynamic. Stable charges, structures and unlabelled values are HSE06's. A level at or just beyond an edge is of a localised state, and may lie inside the real gap, above all where HSE06's is too narrow. Another functional's values are for the same charges, from its own valence band, and may lie outside its own gap. They're left out where no such state was obtained in it, or its lowest isn't counted. A state isn't counted if a carrier has over 30% of its weight spread on the far half of the atoms, so shallow, hydrogen-like levels are missing, and such a donor or acceptor shows as charged across the gap. Nor is one in which the host breaks down at an extreme charge, by joining its anions with more holes than the parts bring or by further atoms leaving their sites, though most that have a milder charge's shape do count, as do most pairs with v_O at +2. Such states weren't searched in full. A state's energy is its cell's less the perfect cell's, with its electrons exchanged at the valence band's top and no reservoir for its atoms. Its nearest atoms are in Å from its middle. An atom's moment is the spin in its share of the cell, which can be a neighbour's dangling bond's. A small v is a vacancy.", "notes_with_values_in_HSE06_unless_they_name_another_method": [], "band_gap_eV": {"HSE06": 1.51, "r2SCAN": 1.17}, "stable_charges_in_HSE06": [2, 0], "charge_transition_levels": [{"transition": "(+2/0)", "above_valence_band_eV": {"HSE06": 1.13, "r2SCAN": 0.78, "r2SCAN_in_the_large_cell": 0.78}, "below_conduction_band_in_HSE06_eV": 0.38}], "levels_of_metastable_charges_between": [{"transition": "(+1/0)", "above_valence_band_eV": {"HSE06": 0.62, "r2SCAN": 0.27, "r2SCAN_in_the_large_cell": 0.27}, "below_conduction_band_in_HSE06_eV": 0.89}], "states": [{"method": "HSE06", "charge": 2, "stable_for_fermi_levels_eV": [0.0, 1.13], "net_spin_μB": 0, "structure": "A 4-fold site of Te is empty.", "energy_eV": {"HSE06": 6984.962}, "of_which_Kumagai_Oba_correction_eV": 0.263, "nearest_atoms": ["Cd -2.05 -2.05 -2.05", "Cd 2.05 -2.05 2.05", "Cd 2.06 2.06 -2.06", "Cd -2.06 2.06 2.06"]}, {"method": "HSE06", "charge": 1, "stable_for_fermi_levels_eV": null, "net_spin_μB": 1, "structure": "A 4-fold site of Te is empty. Its largest moments, in μB, are 0.54 on Cd.", "energy_eV": {"HSE06": 6986.603}, "of_which_Kumagai_Oba_correction_eV": 0.038}, {"method": "HSE06", "charge": 0, "stable_for_fermi_levels_eV": [1.13, 1.51], "net_spin_μB": 0, "structure": "A 4-fold site of Te is empty. Of the host's other atoms, these have drawn together: Cd–Cd from 4.64 to 2.84 Å.", "energy_eV": {"HSE06": 6987.226}, "of_which_Kumagai_Oba_correction_eV": 0, "nearest_atoms": ["Cd -1.42 -1.00 -1.00", "Cd -1.42 1.01 1.00", "Cd 1.95 1.98 -1.98", "Cd 1.96 -1.99 1.99"], "next_state_found": {"method": "HSE06", "higher_by_eV": {"HSE06": 0.08}, "net_spin_μB": 0, "structure": "A 4-fold site of Te is empty. Of the host's other atoms, these have drawn together: Cd–Cd from 4.64 to 3.25 Å, Cd–Cd from 4.64 to 3.27 Å and Cd–Cd from 4.64 to 3.27 Å."}}], "search": {"charges_tried": [-2, -1, 0, 1, 2, 3, 4], "r2SCAN_relaxations_in_the_small_cell": 340, "r2SCAN_relaxations_in_the_main_cell": 32, "HSE06_relaxations": 8}, "host_crystal": {"lattice": "relaxed in r²SCAN", "primitive_cell_Å": ["3.2787 -3.2787 0.0000", "-3.2787 0.0000 -3.2787", "3.2787 3.2787 0.0000"], "atoms_Å": ["Cd 0.0000 0.0000 0.0000", "Te 1.6394 -1.6394 -1.6393"], "static_permittivity_in_r2SCAN_xx_yy_zz": [10.7, 10.7, 10.7], "supercells": {"small": {"atoms": 64, "nearest_image_Å": 13.1}, "main": {"atoms": 216, "nearest_image_Å": 19.7, "matrix": [[-3, -6, -3], [-3, 0, 3], [-3, 0, -3]], "k_point": [0.23, -0.23, -0.25]}, "large": {"atoms": 304, "nearest_image_Å": 24.1}}}, "run_times": ["search of many r²SCAN relaxations, four at a time, in the small cell, 7 runs (63 atoms): 1,876 to 6,130 s each on 16 vCPUs (AMD EPYC).", "r²SCAN relaxation, in the main cell, 33 runs: 7 to 26 s each on one H100.", "HSE06 band edges, in the primitive cell (2 atoms): 16 s on 32 vCPUs (AMD EPYC).", "r²SCAN band edges, in the primitive cell, 2 runs (2 atoms): 8 to 29 s each on 32 vCPUs (AMD EPYC).", "HSE06 relaxation, in the main cell, 9 runs: 29 to 95 s each on one H100.", "r²SCAN relaxation, in the large cell, 4 runs: 12 to 38 s each on one H100."]}